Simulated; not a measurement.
{"formula": "KCuNpCl6", "space_group": "P-31c", "property": "orbital make-up of the electronic states", "method": {"name": "r²SCAN+U+rVV10 (U = 3 eV on Cu), with Löwdin's projections of the states", "program": "our DFT code", "known_error": "In our tests on eleven compounds of Cr to Ni, VASP's U, which acts on other orbitals than our DFT code's, gave the d states 1 to 9 points more of the valence edge, in one made the lowest empty state another band's, and moved the d states' centre up by up to 0.4 eV and the anion's p down by up to 0.6 in the five where those were compared, while another choice of orbitals often changes a share by 10 to 60% of itself."}, "notes": ["Our DFT code projects the states on free atoms' orbitals, made orthogonal by Löwdin's method, and our own script averages over energy, so counts and shares are approximate.", "A shell's centre is the mean energy of the middle 80% of its filled states, over all its element's atoms, and its marks are the means around their 10% and 90% points. Its count includes its share of the bonds, so a formally empty shell has one too.", "Energies are from the valence-band top, and states are counted down to −12 eV, or −17 for K 3p, Np 6d and Cl 3p. A shell may have gaps between its marks, so its centre is a mean and needn't be a level. Weight in a distant band can pull a mark far out, and the centre too.", "The U lowers the filled states of the shell that it acts on and raises the empty ones, so these figures depend on its size.", "In reality the 5f states of Np are much changed by spin–orbit coupling and by correlation, which are left out, so their figures are only a rough guide.", "The shares of the highest filled and the lowest empty state are means over any states that are degenerate with them. Those within 0.3 eV can differ, since a flatter band nearby can outweigh that state.", "The rest of the states lies in shells that aren't named, such as most elements' outer s, or in no orbital, as between the atoms. Most metals' empty p shells aren't projected on, so their neighbours' counts and shares take in part of that weight.", "The d shell of Np is wide enough to take in part of the neighbours' states, so its weight in the filled states can be too high.", "The remaining notes are on the crystal's structure and ground state.", "A partly filled 5f shell has several states in r²SCAN, and a calculation can end in one that is up to 0.1 eV per atom above the lowest, with another gap and another ranking of the magnetic orders.", "The ground state's moments on neptunium are the spins alone, without the orbital moments that spin–orbit coupling brings. The real moments on neptunium, and their order, may be quite different, or they may vanish.", "r²SCAN puts the filled 5f levels of neptunium too high and the empty ones too low, so the real gap may be much wider than r²SCAN's, as it was by 1.5 to 2 eV in our tests of three dioxides.", "r²SCAN+U+rVV10 can choose the wrong magnetic order, or give one to a crystal that really has none."], "caution": "The crystal's structure or ground state is in some doubt; see the notes after the results.", "structure": {"cell": {"a": 6.533, "c": 13.903}, "sites": [["K", "2b", 0, 0, 0], ["Cu", "2c", "1/3", "2/3", 0.25], ["Np", "2d", "2/3", "1/3", 0.25], ["Cl", "12i", 0.0086, 0.3634, 0.1421]], "relaxed_in": "r²SCAN+U+rVV10 (U = 3 eV on Cu)", "starting_structure": "a calculated one from the Alexandria database"}, "values": {"filled_shells": {"K 3p": {"electrons_per_atom": 6.0, "centre_eV": -12.72, "lower_mark_eV": -12.7, "upper_mark_eV": -12.7}, "Cu 3d": {"electrons_per_atom": 9.9, "centre_eV": -0.98, "lower_mark_eV": -3.2, "upper_mark_eV": -0.1}, "Np 6d": {"electrons_per_atom": 2.1, "centre_eV": null, "lower_mark_eV": null, "upper_mark_eV": -2.9}, "Np 5f": {"electrons_per_atom": 3.8, "centre_eV": -1.37, "lower_mark_eV": -3.0, "upper_mark_eV": -0.8}, "Cl 3p": {"electrons_per_atom": 5.4, "centre_eV": -3.11, "lower_mark_eV": -4.3, "upper_mark_eV": -1.9}}, "shares_within_0.3_eV_of_the_valence_band_top_percent": {"Cu 3d": 67, "Cl 3p": 28, "Np 5f": 3, "Np 6d": 1, "the rest": 2}, "shares_within_0.3_eV_of_the_conduction_band_bottom_percent": {"Np 5f": 87, "Cl 3p": 10, "Cu 3d": 1, "the rest": 1}, "shares_of_the_highest_filled_state_percent": {"Cu 3d": 61, "Cl 3p": 31, "Np 5f": 6, "the rest": 2}, "shares_of_the_lowest_empty_state_percent": {"Np 5f": 87, "Cl 3p": 11, "the rest": 3}, "other_spins_edge_below_the_valence_band_top_eV": 0.11, "other_spins_edge_above_the_conduction_band_bottom_eV": 0.51, "top_and_bottom_have_opposite_spins": false}, "ground_state": {"method": "r²SCAN+U+rVV10", "program": "our DFT code", "energy_above_hull_meV_per_atom": 36, "magnetic_order": "ferromagnetic", "kind_of_order_is_decided_in_this_method": false}, "notes_on_the_results": {"notes": ["Part of Np 6d lies far down, among the s bands, which pull its lower mark down to −15.3 eV, and can pull its centre too, which comes out at −6.00 eV, so neither is given as a value.", "The highest energy at which K 3p holds most of the states is −12.65 eV, and the next band begins 7.85 eV above that.", "The remaining notes are on the crystal's structure and ground state.", "The magnetic order is undecided, since the lowest states are too close to rank with confidence."]}, "run_times": {"this_property": ["Our DFT code, r²SCAN+U+rVV10 single point with density of states (18 atoms, 75 k-points, 400-point k-mesh for the density of states, spin-polarised): 1.9 min on 16 vCPUs (Intel Xeon)."]}}